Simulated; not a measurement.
{"formula": "Sr2CaSnTe4", "space_group": "P2/m", "property": "surface energy and band edges", "of": {"face": "(0 0 1)", "termination": "half a plane of SrSn, with 2 Te at 1.89 Å beneath it as cut"}, "method": {"name": "r²SCAN+rVV10 on a slab, with HSE06 for the band edges that are marked so", "program": "dft", "known_error": "In our tests on ten faces, ionisation energies were on average 0.4 eV off in HSE06 and 0.8 in r²SCAN, and up to 1.1 and 1.7 too low (MgO), and seven faces' affinities 0.3 and 0.4 eV off on average, and up to 0.9 and 1.2; the surface energy is untested."}, "notes": ["The band edges are the crystal's own, and leave out the face's states in the gap.", "The cut leaves half of one plane on each side, and a face that ends in a whole plane can have very different values.", "The cut breaks 8.2 Sn–Te (3.21 Å) and 8.2 Sr–Te (3.32 Å) bonds per nm², for the two new faces together.", "The slab is bare and stoichiometric. A learned potential (PET-OMat) chose its cut and starting positions, from which r²SCAN+rVV10 relaxed it, with its middle held. A reconstruction may have been missed.", "The values leave out spin–orbit coupling.", "The remaining notes are on the crystal's structure and ground state.", "The gap in r²SCAN+rVV10 is typically 20 to 30% too narrow, by our tests."], "values": {"surface_energy_J_per_m2": 0.65, "ionisation_energy_eV": 3.39, "electron_affinity_eV": 1.45, "ionisation_energy_hse06_eV": 3.53, "electron_affinity_hse06_eV": 1.26, "gap_at_face_eV": 1.8, "empty_surface_states_below_conduction_bottom_eV": 0.13, "tensile_surface_stress_averaged_over_directions_N_per_m": 0.0, "outer_atoms_move_out_from_slab_middle_A": {"Sr": -0.4, "Sn": -0.47}}, "structure": {"cell": {"a": 7.985, "b": 4.603, "c": 8.001, "beta": 109.37}, "sites": [["Sr", "1a", 0, 0, 0], ["Sr", "1f", 0, 0.5, 0.5], ["Ca", "1e", 0.5, 0.5, 0], ["Sn", "1g", 0.5, 0, 0.5], ["Te", "2m", 0.2627, 0, 0.7546], ["Te", "2n", 0.2622, 0.5, 0.2529]], "relaxed_in": "r²SCAN+rVV10", "starting_structure": "a calculated one from the Alexandria database", "slab": {"atoms": 48, "thickness_A": 22.6, "surface_cell": {"a": 7.98, "b": 9.21, "gamma": 90.0}}}, "ground_state": {"method": "r²SCAN+rVV10", "program": "dft", "energy_above_hull_meV_per_atom": 35, "magnetic_order": "none"}, "run_times": {"this_property": ["The learned potential PET-OMat, first guess at the structure, which DFT may not use (8 atoms): 7 s on 4 vCPUs (Intel Xeon).", "The learned potential PET-OMat, screening and relaxations of candidate slabs, 3 runs (at most 128 atoms): from 16 s (1 face) to 2.5 min (14 faces) on 16 vCPUs (AMD EPYC), summing to 3.2 min.", "r²SCAN+rVV10 relaxation in a fixed cell, 6 runs (cell with vacuum): from 15 s (32 atoms, 4 k-points, 4 steps) to 53 s (48 atoms, 6 k-points, 4 steps) on 16 vCPUs (AMD EPYC), summing to 3.0 min.", "r²SCAN+rVV10 single point, 8 runs (cell with vacuum): from 12 s (32 atoms, 4 k-points) to 36 s (48 atoms, 9 k-points) on 16 vCPUs (AMD EPYC), summing to 2.6 min.", "r²SCAN+rVV10 single point, 5 runs: from 12 s (8 atoms, 60 k-points) to 24 s (16 atoms, 36 k-points) on 4 vCPUs (AMD EPYC), summing to 93 s.", "r²SCAN+rVV10 single point with band energies, 3 runs (cell with vacuum): from 37 s (24 atoms, 15 k-points, bands at 18 k-points) to 2.1 min (48 atoms, 9 k-points, bands at 14 k-points) on 16 vCPUs (AMD EPYC), summing to 3.5 min.", "r²SCAN+rVV10 single point with band energies (8 atoms, 45 k-points, bands at 1 k-point): 10 s on 4 vCPUs (AMD EPYC).", "HSE06 single point with band energies (8 atoms, 45 k-points, bands at 7 k-points): 19 s on 16 vCPUs (AMD EPYC).", "HSE06 single point, 3 runs (cell with vacuum): from 26 s (16 atoms, 6 k-points) to 82 s (32 atoms, 4 k-points) on 16 vCPUs (AMD EPYC), summing to 2.8 min.", "Together these used 4.2 vCPU-hours.", "These runs were for 3 cuts of its faces together."]}}